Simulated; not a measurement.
{"formula": "LaPtSn2", "space_group": "Immm", "property": "Mössbauer parameters", "of": {"nucleus": "119Sn"}, "method": {"name": "r²SCAN", "program": "dft", "known_error": "In our tests its isomer shifts missed 27 measured ones by 0.12 mm/s on average, and its splittings were typically a quarter off, and too large for tin(II)."}, "notes": ["The parameters are for atoms at rest. Velocities are for the γ ray of 23.87 keV. The splitting has the sign of eQVzz, for the excited level's tabulated quadrupole moment Q of −132 mb (Stone, IAEA, INDC(NDS)-0833, 2021). A site's number counts its element's sites in the structure's order.", "The isomer shift is against CaSnO₃ or SnO₂, from the density at the nucleus by a straight line that is fitted to the measured shifts of 27 sites. How well it ranks similar crystals hasn't been tested.", "Spin–orbit coupling is left out, which can move the gradients at and beside Pt and Sn. In our tests it moved some heavy elements' by next to nothing, and Bi's in Bi₂Se₃ by over half."], "structure": {"cell": {"a": 4.705, "b": 9.524, "c": 17.806}, "sites": [["La", "4g", 0, 0.2395, 0], ["La", "4i", 0, 0, 0.2045], ["Pt", "8l", 0, 0.2517, 0.3504], ["Sn", "4i", 0, 0, 0.4199], ["Sn", "4j", 0.5, 0, 0.0779], ["Sn", "8l", 0, 0.3427, 0.1979]], "relaxed_in": "r²SCAN", "starting_structure": "a calculated one from the Alexandria database"}, "values": {"sites": {"Sn1": {"isomer_shift_mm_per_s": 2.06, "quadrupole_splitting_mm_per_s": 1.3, "Vzz_1e21_V_per_m2": -15.6, "asymmetry": 0.06, "Vzz_axis": "along b"}, "Sn2": {"isomer_shift_mm_per_s": 1.72, "quadrupole_splitting_mm_per_s": -0.66, "Vzz_1e21_V_per_m2": 7.93, "asymmetry": 0.26, "Vzz_axis": "along c (towards a neighbouring Sn)"}, "Sn3": {"isomer_shift_mm_per_s": 1.86, "quadrupole_splitting_mm_per_s": -1.29, "Vzz_1e21_V_per_m2": 15.5, "asymmetry": 0.04, "Vzz_axis": "at 90° to its shortest bond (to Pt)"}}, "mean_isomer_shift_mm_per_s": 1.87}, "ground_state": {"method": "r²SCAN", "program": "dft", "energy_above_hull_meV_per_atom": 0, "magnetic_order": "none"}, "notes_on_the_results": {"notes": ["By Löwdin's projections, Sn1's valence shell holds 1.48 s and 2.74 p electrons, of which the p orbital along the axis of Vzz holds 1.03 electrons, and the two across it 0.85 each on average; Sn2's valence shell holds 1.34 s and 3.01 p electrons, of which the p orbital along the axis of Vzz holds 0.88 electrons, and the two across it 1.07 each on average; Sn3's valence shell holds 1.38 s and 2.73 p electrons, of which the p orbital along the axis of Vzz holds 0.81 electrons, and the two across it 0.96 each on average. These counts move charge from anions to cations, so they compare only between sites with like neighbours, and to about 0.03 electron. In our tests an imbalance of under 0.2 electron followed the gradient poorly. In a few test crystals an s electron was worth about +3.6 mm/s of shift, and a p electron −0.4."]}, "run_times": {"this_property": ["r²SCAN single point with electric field gradients, 2 runs (16 atoms): 22 s (288 k-points) and 29 s (540 k-points) on 16 vCPUs (AMD EPYC).", "r²SCAN single point (16 atoms, 288 k-points): 27 s on 16 vCPUs (AMD EPYC).", "Together these used 21 vCPU-minutes."]}}